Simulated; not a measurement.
{"formula": "K3GdF6", "space_group": "P2_1/c", "property": "the electronic and static permittivities, Born charges and optical vibrations at Γ", "method": {"name": "the dielectric response, starting from the crystal as relaxed in r²SCAN+rVV10", "program": "our DFT code", "run_in": "r²SCAN+rVV10, with HSE06's ε∞", "as_run": ["Our DFT code calculated the vibrations at Γ and the Born charges in r²SCAN+rVV10, from the forces and the Berry phases with atoms moved, for the relaxed crystal, in its magnetic order. Perturbation theory here doesn't take that functional with spin, so the electronic permittivity is HSE06's, on the same structure. In our tests HSE06's electronic permittivity was 5% below the measured one in MnO, and 7 to 25% below PBEsol+U's in four oxides."], "by_quantity": ["birefringence: HSE06, on the structure from r²SCAN+rVV10, of the electrons alone, at long wavelengths; in size", "electronic permittivity: HSE06, on the structure from r²SCAN+rVV10", "refractive index: HSE06, on the structure from r²SCAN+rVV10, of the electrons alone, at long wavelengths"], "in_general": "Perturbation theory gives the electronic permittivity and, except in most magnets, the Born charges. Where it can't take the ground state's functional, another stands in. Harmonic vibrations give the ions' part. Against measurements, r²SCAN's electronic permittivity was typically 5% off (HSE06's 2%), at worst 31% high or 66% low, and the top frequency 3%. Across 120 crystals, r²SCAN's static permittivity was typically 4% off below 20, and 21% above. Our DFT code gives the electrons' response and force constants. A repeat uses VASP. Our own scripts take slopes where runs give only forces or Berry phases, impose symmetry and sum rules, find the modes, and apply Gonze and Lee's formulas."}, "notes": ["Our DFT code calculated the vibrations at Γ and the Born charges in r²SCAN+rVV10, from the forces and the Berry phases with atoms moved, for the relaxed crystal, in its magnetic order. Perturbation theory here doesn't take that functional with spin, so the electronic permittivity is HSE06's, on the same structure. In our tests HSE06's electronic permittivity was 5% below the measured one in MnO, and 7 to 25% below PBEsol+U's in four oxides."], "structure": {"cell": {"a": 6.287, "b": 6.586, "c": 10.712, "beta": 123.81}, "sites": [["K", "2a", 0, 0, 0], ["K", "4e", 0.2193, 0.059, 0.7419], ["Gd", "2d", 0.5, 0, 0.5], ["F", "4e", 0.1625, 0.1793, 0.4469], ["F", "4e", 0.2464, 0.7288, 0.4197], ["F", "4e", 0.3997, 0.068, 0.2707]], "relaxed_in": "r²SCAN+rVV10", "starting_structure": "a calculated one from the Materials Project"}, "values": {"electronic_permittivity": "1.93 (in HSE06, on the structure from r²SCAN+rVV10)", "static_permittivity": 10.0, "refractive_index": "1.391 (in HSE06, on the structure from r²SCAN+rVV10)", "birefringence": "0.009 (in HSE06, on the structure from r²SCAN+rVV10)", "lowest_optical_vibration_at_Γ_in_cm⁻¹": "27 (in r²SCAN+rVV10)", "highest_vibration_at_Γ_without_the_longitudinal_shift_in_cm⁻¹": "465 (in r²SCAN+rVV10)", "highest_vibration_at_Γ_with_the_longitudinal_shift_in_cm⁻¹": 465}, "notes_on_the_results": {"notes": ["Electronic permittivity ε∞, with the ions held: 1.94 along b, and from 1.92 to 1.95 in the plane of a and c, with a mean of 1.93. Well below the gap and above the vibrations, the mean gives a refractive index of 1.391, and the birefringence is 0.009.", "Born charges in e, as means over directions: K1 +1.20, K2 +1.15, Gd +3.44, F1 −1.16 (principal values −1.70, −0.91 and −0.88), F2 −1.16 (principal values −1.74, −0.90 and −0.84), F3 −1.15 (principal values −1.67, −0.97 and −0.82).", "Static permittivity, with the ions free and the cell held: 7.95 along b, and from 6.10 to 16.0 in the plane of a and c, with a mean of 10.0. Of the 8.07 that the ions add to the mean, 3.01 comes from the vibration at 41 cm⁻¹ (kinetic energy 49% F, 34% Gd and 16% K), 0.85 from that at 69 cm⁻¹ (38% F, 32% Gd and 30% K) and 0.72 from that at 27 cm⁻¹ (47% F, 38% Gd and 16% K). The polar vibrations' mean frequency, weighted by what each adds and taken over inverse squares, is 51 cm⁻¹.", "Optical vibrations at Γ, without the longitudinal shift, run from 27 to 465 cm⁻¹, and number 57. The lowest one's kinetic energy is 47% F, 38% Gd and 16% K, and the highest one's 100% F. With the field that a long polar wave brings, the polar vibrations reach 448 cm⁻¹ at most, so the highest frequency is still the 465 of one that isn't polar.", "For comparison, the crystal was relaxed again and calculated wholly in PBEsol, without dispersion forces. Its volume there is 1.9% larger. That gives a mean electronic permittivity of 2.07 and no firm static one, with the lowest vibration at 18 cm⁻¹."]}, "run_times": {"this_calculation": ["Our DFT code, r²SCAN+rVV10 finite-difference Γ-point phonons with their ground state (20 atoms, 24 k-points, spin-polarised): 24 min on 16 vCPUs (AMD EPYC).", "Our DFT code, r²SCAN+rVV10 single point with Berry-phase polarisation, 31 runs (20 atoms, 48 k-points, spin-polarised): 69 s to 2.5 min each on 16 vCPUs, summing to 56 min.", "Our DFT code, HSE06 single point (20 atoms, 8 k-points, spin-polarised): 46 s on 16 vCPUs (AMD EPYC).", "Our DFT code, HSE06 DFPT permittivity and Born charges with their ground state (20 atoms, 8 k-points, spin-polarised): 4.1 min on 32 vCPUs (AMD EPYC).", "Our DFT code, PBEsol single point (20 atoms, 24 k-points, spin-polarised): 28 s on 4 vCPUs (Intel Xeon).", "Our DFT code, PBEsol single point (20 atoms, 96 k-points, spin-polarised): 15 s on 16 vCPUs (AMD EPYC).", "Our DFT code, PBEsol relaxation (20 atoms, 24 k-points, spin-polarised, 5 steps): 10 s on 16 vCPUs (AMD EPYC).", "Our DFT code, PBEsol single point with band energies, 2 runs (20 atoms, 96 k-points, spin-polarised): 16 s (bands at 86 k-points) and 19 s (bands at 39 k-points) on 16 vCPUs (AMD EPYC).", "Our DFT code, PBEsol DFPT Γ-point phonons, permittivity and Born charges with their ground state (20 atoms, 24 k-points, spin-polarised): 5.0 min on 16 vCPUs (AMD EPYC).", "Together these used 25 vCPU-hours."]}}